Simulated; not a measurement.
{"formula": "NiScON", "space_group": "P4/mmm", "property": "electronic permittivity and Born charges", "method": {"name": "HSE06 perturbation theory, with the ions held, on the structure from r²SCAN, in its magnetic order and averaged over that order's domains", "program": "dft", "known_error": "In our tests of HSE06 on 15 magnetic insulators, beside four in which it gave no value or didn't finish, the electronic permittivity was typically 6% from the measured one, and no crystal's mean error was much over 10%, except in two compounds of Eu, whose values were 20 and 51% too high."}, "notes": ["The indices and the reflectance, at normal incidence, hold well below the gap and above the vibrations, and the polarisability is by Clausius and Mossotti's relation. A single permittivity is a mean over directions, and the single index and the reflectance follow from the mean electronic permittivity. The principal indices are listed lowest first, and the birefringence is their spread.", "Tensors have x along a and y in the plane of a and b, and a Born tensor is that of the atom at its site's listed position, with a row for each direction of the field.", "The structure's stability wasn't tested in HSE06.", "The remaining notes are on the crystal's structure and ground state.", "r²SCAN can choose the wrong magnetic order, or give one to a crystal that really has none."], "caution": "Some of these results are doubtful; see the notes after them.", "structure": {"cell": {"a": 3.103, "c": 4.241}, "sites": [["Ni", "1a", 0, 0, 0], ["Sc", "1d", 0.5, 0.5, 0.5], ["O", "1c", 0.5, 0.5, 0], ["N", "1b", 0, 0, 0.5]], "relaxed_in": "r²SCAN", "starting_structure": "a calculated one from the Open Quantum Materials Database"}, "values": {"electronic_permittivity": 6.71, "refractive_index": 2.59, "principal_refractive_indices": [2.513, 2.627, 2.627], "birefringence": 0.114, "reflectance_below_the_gap": 0.196, "electronic_polarisability_Å3_per_formula_unit": 6.39, "electronic_permittivity_tensor": [[6.9, 0, 0], [0, 6.9, 0], [0, 0, 6.32]], "born_charges_e": [{"site": "Ni", "mean": 1.95, "tensor": [[1.98, 0, 0], [0, 1.98, 0], [0, 0, 1.9]]}, {"site": "Sc", "mean": 3.99, "tensor": [[4.21, 0, 0], [0, 4.21, 0], [0, 0, 3.56]]}, {"site": "O", "mean": -2.55, "tensor": [[-2.45, 0, 0], [0, -2.45, 0], [0, 0, -2.76]]}, {"site": "N", "mean": -3.39, "tensor": [[-3.74, 0, 0], [0, -3.74, 0], [0, 0, -2.7]]}]}, "ground_state": {"method": "r²SCAN", "program": "dft", "energy_above_hull_meV_per_atom": 252, "magnetic_order": "antiferromagnetic"}, "notes_on_the_results": {"notes": ["Those differ slightly, which adds to the error of any difference between the runs, and can by itself fail a check.", "The field's first k-mesh was too coarse, so HSE06's response is from a finer one.", "Where the gap without exact exchange is narrow or closed, as it is here, HSE06's electronic permittivity can be far off.", "The remaining notes are on the crystal's structure and ground state.", "Without a U, the gap in r²SCAN of a compound with moments on an open d shell can be several times too narrow."]}, "run_times": {"this_property": ["HSE06 single point (8 atoms, 96 k-points, spin-polarised): 14 s on 16 vCPUs (AMD EPYC).", "HSE06 DFPT permittivity and Born charges with their ground state (8 atoms, 96 k-points, spin-polarised): 17 min on 16 vCPUs (AMD EPYC).", "PBEsol+U single point (8 atoms, 120 k-points, spin-polarised): 8 s on 4 vCPUs (AMD EPYC).", "PBEsol+U single point (8 atoms, 432 k-points, spin-polarised): 7 s on 4 vCPUs (AMD EPYC).", "PBEsol+U single point with band energies (8 atoms, 432 k-points, bands at 247 k-points, spin-polarised): 8 s on 16 vCPUs (AMD EPYC).", "PBEsol+U single point with band energies (8 atoms, 432 k-points, bands at 4 k-points, spin-polarised): 12 s on 4 vCPUs (AMD EPYC).", "HSE06 DFPT permittivity and Born charges with their ground state (8 atoms, 432 k-points, further k-points of its own for the field's response, spin-polarised): 5.0 min on 32 vCPUs (AMD EPYC).", "Together these used 7.3 vCPU-hours."]}}